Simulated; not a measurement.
{"material": "amorphous Si₅₃Ca₂₇Al₂₀ oxynitride with 23% N", "family": "silicate glasses and oxynitrides", "design": {"base": "Si", "second": "Ca", "second_percent": 27, "third": "Al", "third_percent": 20, "fourth": null, "fourth_percent": 0, "nitrogen": 23}, "nominal_atomic_percent": {"Al": 8.12, "Ca": 10.97, "N": 13.66, "O": 45.72, "Si": 21.53}, "method": "One cell of this glass, which learned potentials quenched from the melt and DFT then relaxed. One cell's values scatter about the glass's. Springs kept the hot anions from pairing. So fast a quench leaves more disorder than a real glass has, and the composition may really crystallise or unmix. VASP then calculated the cells in r²SCAN+rVV10 at one k-point, without spin. A cell counts as relaxed if no force is over 0.15 eV/Å. A learned potential proposes how the ions follow a strain or a field, and directions in which it slides are pinned. That can leave one cell's modulus a fifth too high. The moduli are Voigt's averages, an upper bound. Neighbours are counted within 1.32 times the cation's usual distance to its three nearest anions, and their means are over the cations. The mean bond length averages each kind of bond's median. The formation energy is from the elements' crystals and molecules, whose runs had their own cutoff and k-meshes, with no correction. The electrons' responses are plain r²SCAN's. The spectrum is of independent electrons on a finer mesh, with the empty bands raised by HSE06's shift. Tauc's line is fitted where α is 30,000 to 200,000 per cm, and no gap is given where it ends well below the cells' lowest transitions. The index is at 633 nm, from ε∞ in a finite field, with that spectrum's dispersion.", "check_against_measurements": {"summary": "Against measurements on dense films and bulk glasses of oxides and oxynitrides, this method's mean error, and its root-mean-square error in a change, were: density 1% low and 5% (45 cases); Young's modulus 18% low and 21% (29 cases); index 1% high and 3% (34 cases); dielectric constant κ 3% low and 37% (76 cases); Tauc gap 13% low and 23% (31 cases, and 1 with no value). Over amorphous materials of all sorts, they were 1% high and 2% for 50 bond lengths, and 1% high and 13% for 53 coordination numbers. No formation energy or thermal conductivity was compared.", "properties": {"density": {"bar": "met", "least_change_taken_as_resolved": "12%"}, "Young's modulus": {"bar": "missed, with an error in a change of 21% (23% among films), against a bar of 11% and 64% for predicting no change", "least_change_taken_as_resolved": "26%"}, "refractive index": {"bar": "missed, with an error in a change of 4.1% among films, against a bar of 3.5% and 19% for predicting no change", "least_change_taken_as_resolved": "7%"}, "dielectric constant κ": {"bar": "missed, with an error in a change of 37% (45% among films), against a bar of 15% and 90% for predicting no change", "least_change_taken_as_resolved": "45%"}, "Tauc gap": {"bar": "missed, with an error in a change of 23%, against a bar of 9% and 39% for predicting no change", "least_change_taken_as_resolved": "26%"}, "mean bond length": {"bar": "missed, with an error in a change of 2.7% among films, against a bar of 2% and 22% for predicting no change", "least_change_taken_as_resolved": "4%"}, "mean coordination number": {"bar": "missed, with an error in a change of 13% (15% among films), against a bar of 10% and 69% for predicting no change", "least_change_taken_as_resolved": "17%"}}}, "atoms_in_the_cell": {"Al": 9, "Ca": 11, "N": 13, "O": 47, "Si": 21}, "density_g_per_cm3": 2.904, "youngs_modulus_gpa": 107.298, "mean_coordination": 4.585, "mean_bond_length_angstrom": 1.964, "formation_energy_ev_per_atom": -2.73, "static_dielectric_constant": 8.965, "refractive_index": 1.724, "tauc_gap_ev": 5.348, "bulk_modulus_gpa": 81.409, "shear_modulus_gpa": 41.902, "electronic_dielectric_constant": 2.914, "hse06_gap_between_levels_at_gamma_ev": 4.307, "failures": [], "structure_from_the_learned_potential": {"cubic_cell_side_angstrom": 10.819, "positions_angstrom": {"Al": [[8.551, 7.946, 7.477], [7.583, 8.622, 2.293], [2.773, 8.782, 5.178], [5.266, 7.065, 4.063], [2.621, 6.118, 5.689], [4.242, 8.06, 8.839], [2.939, 6.79, 0.214], [9.921, 10.738, 1.713], [8.444, 7.024, 10.765]], "Ca": [[0.879, 8.781, 10.089], [10.152, 5.218, 5.125], [1.621, 1.432, 0.203], [6.396, 4.835, 9.699], [1.907, 4.336, 8.562], [4.438, 9.793, 1.767], [9.539, 9.488, 4.555], [7.579, 0.548, 7.183], [1.01, 0.616, 7.295], [9.596, 3.529, 1.641], [4.827, 2.749, 6.543]], "N": [[3.219, 3.377, 10.549], [5.776, 0.408, 3.153], [5.135, 2.918, 1.863], [5.958, 6.66, 5.859], [5.882, 7.894, 2.483], [8.428, 6.162, 7.134], [4.419, 8.774, 7.105], [3.933, 3.561, 4.501], [4.066, 0.818, 0.332], [5.961, 2.577, 9.985], [3.401, 5.506, 7.15], [6.114, 4.528, 7.337], [0.183, 6.353, 7.979]], "O": [[10.214, 1.44, 2.562], [9.915, 7.269, 0.875], [7.428, 2.747, 3.28], [1.549, 4.851, 5.13], [8.781, 8.482, 9.191], [0.395, 7.841, 3.104], [0.748, 10.046, 1.681], [7.399, 1.428, 1.166], [2.992, 4.61, 2.195], [0.762, 9.163, 7.944], [2.748, 10.37, 6.024], [7.821, 4.661, 5.04], [7.155, 8.905, 7.115], [8.632, 7.502, 3.207], [7.123, 2.313, 5.926], [1.573, 7.631, 5.936], [2.177, 10.568, 9.622], [5.298, 0.37, 5.972], [5.332, 5.477, 2.964], [0.866, 3.316, 1.146], [9.863, 8.246, 6.356], [7.71, 10.589, 5.099], [3.582, 7.216, 4.613], [7.161, 6.053, 0.823], [0.591, 2.362, 9.19], [8.747, 2.476, 10.016], [5.686, 8.992, 4.83], [10.095, 5.382, 2.857], [8.779, 5.668, 9.695], [4.609, 6.318, 0.497], [2.748, 7.523, 9.484], [1.731, 5.558, 0.112], [1.307, 2.519, 4.067], [9.687, 10.433, 10.798], [8.65, 9.97, 2.541], [10.78, 0.439, 5.041], [4.642, 9.367, 9.949], [7.423, 0.137, 9.651], [2.52, 9.396, 3.539], [2.359, 2.677, 6.548], [4.179, 0.531, 8.211], [7.64, 8.676, 0.453], [9.594, 2.872, 4.679], [2.439, 8.124, 1.286], [9.564, 1.232, 7.772], [9.736, 3.919, 7.978], [5.427, 6.756, 8.594]], "Si": [[0.447, 7.819, 7.169], [7.937, 3.018, 4.792], [4.313, 4.012, 2.94], [8.361, 9.729, 10.212], [3.781, 10.75, 9.76], [9.969, 6.921, 2.466], [4.563, 2.451, 0.21], [2.329, 3.353, 5.06], [6.194, 10.625, 4.623], [2.19, 4.174, 0.828], [9.564, 5.528, 8.253], [5.866, 8.318, 6.353], [7.298, 1.696, 10.372], [4.123, 10.438, 6.865], [7.156, 5.403, 6.353], [9.874, 2.45, 8.751], [6.35, 1.811, 2.425], [10.723, 1.726, 4.119], [4.984, 5.789, 7.309], [5.771, 6.447, 1.598], [1.521, 8.822, 2.421]]}}, "structure_relaxed_by_dft": {"cubic_cell_side_angstrom": 10.808, "positions_angstrom": {"Al": [[8.565, 7.932, 7.465], [7.563, 8.622, 2.287], [2.741, 8.769, 5.137], [5.262, 7.081, 4.06], [2.621, 6.107, 5.685], [4.257, 8.044, 8.853], [2.914, 6.788, 0.205], [9.894, 10.745, 1.704], [8.437, 7.015, 10.743]], "Ca": [[0.877, 8.788, 10.067], [10.151, 5.215, 5.156], [1.625, 1.435, 0.204], [6.422, 4.818, 9.676], [1.901, 4.339, 8.555], [4.416, 9.8, 1.763], [9.53, 9.485, 4.551], [7.577, 0.536, 7.171], [1.022, 0.616, 7.296], [9.583, 3.542, 1.657], [4.812, 2.741, 6.562]], "N": [[3.209, 3.385, 10.542], [5.767, 0.401, 3.134], [5.14, 2.927, 1.856], [5.958, 6.654, 5.856], [5.866, 7.894, 2.473], [8.427, 6.146, 7.13], [4.455, 8.775, 7.139], [3.934, 3.548, 4.495], [4.07, 0.831, 0.334], [5.945, 2.579, 9.956], [3.4, 5.498, 7.151], [6.109, 4.518, 7.329], [0.196, 6.33, 7.951]], "O": [[10.193, 1.447, 2.568], [9.895, 7.26, 0.889], [7.43, 2.731, 3.281], [1.553, 4.833, 5.138], [8.783, 8.46, 9.185], [0.381, 7.85, 3.117], [0.728, 10.048, 1.67], [7.39, 1.432, 1.151], [2.978, 4.6, 2.197], [0.74, 9.159, 7.928], [2.751, 10.33, 6.019], [7.823, 4.646, 5.042], [7.179, 8.894, 7.094], [8.604, 7.502, 3.218], [7.107, 2.305, 5.934], [1.58, 7.618, 5.928], [2.178, 10.559, 9.614], [5.291, 0.368, 5.963], [5.317, 5.479, 2.96], [0.848, 3.311, 1.138], [9.866, 8.211, 6.325], [7.705, 10.589, 5.081], [3.582, 7.211, 4.615], [7.143, 6.05, 0.812], [0.592, 2.348, 9.182], [8.732, 2.471, 9.986], [5.687, 8.98, 4.826], [10.085, 5.38, 2.889], [8.788, 5.648, 9.692], [4.581, 6.32, 0.498], [2.741, 7.521, 9.458], [1.703, 5.559, 0.114], [1.315, 2.509, 4.057], [9.669, 10.438, 10.776], [8.633, 9.964, 2.532], [10.787, 0.426, 5.041], [4.638, 9.356, 9.964], [7.405, 0.135, 9.625], [2.522, 9.395, 3.51], [2.356, 2.654, 6.543], [4.169, 0.536, 8.205], [7.624, 8.669, 0.447], [9.592, 2.855, 4.7], [2.402, 8.119, 1.265], [9.558, 1.218, 7.75], [9.734, 3.904, 7.955], [5.43, 6.735, 8.603]], "Si": [[0.455, 7.803, 7.153], [7.933, 3.003, 4.797], [4.312, 4.012, 2.935], [8.347, 9.719, 10.193], [3.784, 10.743, 9.758], [9.947, 6.916, 2.482], [4.557, 2.465, 0.205], [2.336, 3.338, 5.055], [6.183, 10.618, 4.612], [2.171, 4.176, 0.831], [9.565, 5.512, 8.245], [5.875, 8.312, 6.356], [7.282, 1.695, 10.346], [4.124, 10.417, 6.864], [7.153, 5.394, 6.351], [9.864, 2.439, 8.732], [6.345, 1.812, 2.414], [10.716, 1.719, 4.12], [4.982, 5.78, 7.307], [5.751, 6.448, 1.592], [1.499, 8.824, 2.407]]}}, "run_times": ["melt and quench on the learned potential PET-MAD-S 1.6 (with VASP's single points, to correct its pressure), 6 runs (101 atoms): 5,160 to 8,155 s each on 4 vCPUs (AMD EPYC).", "r²SCAN+rVV10 relaxation in VASP, 6 runs (101 atoms): 236 to 419 s each on 16 vCPUs (AMD EPYC, Intel Xeon).", "r²SCAN response to a field in VASP, 4 runs (101 atoms): 696 to 2,127 s each on 16 vCPUs (AMD EPYC, Intel Xeon).", "r²SCAN+rVV10 force constants in VASP, 4 runs (101 atoms): 647 to 931 s each on 16 vCPUs (AMD EPYC, Intel Xeon).", "r²SCAN+rVV10 elastic constants in VASP, 6 runs (101 atoms): 762 to 1,873 s each on 16 vCPUs (AMD EPYC).", "HSE06 levels in VASP, 4 runs (101 atoms): 127 to 219 s each on 16 vCPUs (AMD EPYC).", "r²SCAN optical spectrum in VASP, 4 runs (101 atoms): 745 to 850 s each on 16 vCPUs (AMD EPYC, Intel Xeon)."]}